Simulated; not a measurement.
{"pair": "Sc–Pt", "atomic_numbers": [21, 78], "series": ["Short-range repulsion between Sc and another atom", "Short-range repulsion between Pt and another atom"], "about": "The energy of two neutral atoms as they're pushed together, over that of the separate atoms in the same method. It sets how an ion scatters and slows in plasma etching, sputtering and implantation. Each value is that of the lowest electronic state found with the nuclei at rest. A real collision can be too fast to stay in that state, and can eject electrons, and in a solid the neighbours change the last few eV.", "method": "All-electron calculations in PySCF, spin-unrestricted, with scalar relativity (spin-free X2C), Gaussian nuclei, density fitting and no spin–orbit coupling. The basis is Dyall's uncontracted all-electron triple-zeta one, to which we added even-tempered diffuse functions, and d and f functions in its gaps. It has no counterpoise correction. Of the functionals, r²SCAN is the main one, and only ωB97M-V has a term for dispersion.", "search": "At each distance r²SCAN searched the spins and the numbers of filled σ, π, δ and φ orbitals, in the like double-zeta basis, with real orbitals and the symmetry C2v. It moved one electron at a time, tried the neighbouring distances' configurations and orbitals, and tried opposite spins on the two atoms. The other methods ranked up to twelve of its configurations within 2 eV of its lowest, in that basis. Its own lowest few and each of theirs were then run in the triple-zeta basis, where each method gives its lowest. They all start from r²SCAN's orbitals, so they can miss a state that it puts higher or lacks, as where Hartree–Fock would part the two spins further, or slide into another of the same symmetry. No solution's stability was tested, so one may be a saddle point, and too high. For each free atom, up to eight within 2 eV were run in every method. A d-block atom was also run from every high-spin filling of its s and d orbitals, and of their hybrids. Under about 100 eV, Hartree–Fock then made a like search of its own for the pair, and gives the lower of its two results. MP2 and CCSD(T) weren't run on that search's states.", "correlated_methods": "CCSD(T) is unrestricted MP2 in the triple-zeta basis, plus the difference between CCSD(T) and MP2 in the double-zeta one, without its highest empty orbitals. For the pair it's the lowest over the configurations that are lowest in r²SCAN, ωB97M-V or MP2. A run with an amplitude over 0.6 has broken down, and isn't counted, for the pair or for an atom. CCSD(T) also needs the same Hartree–Fock determinant in both bases. So under 100 eV it isn't given where a jump in the difference between their MP2 correlation energies suggests otherwise, as at about 0.2% of points. MP2 and CCSD(T) correlate the outer 19 of the 99 electrons, and are given only at distances where a gap still lies between those and the rest. In MP2 tests of four heavy pairs that freeze shallow shells, that raised the repulsion by up to 4% at 20 to 110 eV, and by up to 16% at a few eV.", "formulas": "ZBL, Kr–C and Molière aren't calculations of this pair. They're the general screened Coulomb formulas that simulators of sputtering and implantation use, with the last two on Firsov's screening length, as in SDTrimSP's manual (Mutzke et al., report IPP 2019-02).", "numerical_checks": "A sample of 89 pairs was searched again, about twice as widely. Atoms with open d shells are the hardest to search, and there is one such atom in 39 of those pairs, and two in 14. Of the sample's 1845 distances, the second search was over 0.05 eV lower at 5 (at worst by 0.08 eV, for Mg–La at 2.2 Å, or 4% of its energy of 2.11 eV), and the first at 4 (at worst by 0.12 eV, for Br–Zr at 2 Å, or 7.1% of its energy of -1.67 eV). At 24 test geometries of 12 pairs, a much finer grid, exact integrals on the same density, and dropping fewer nearly dependent functions each moved r²SCAN's repulsion by at most 0.004 eV, and at most 0.7%.", "lab_check": "This sort of pair hasn't been checked against measurements, which we have only for pairs of noble gases. Pairs of noble gases missed our check against 26 curves of 14 pairs, which were fitted to the scattering of fast beams between 1954 and 1974, and mostly come from one review (Leonas, Sov. Phys. Usp. 15, 266 (1973)). At the middles of those curves, from 0.4 to 78 eV, r²SCAN's closest approach is off by a mean 5.4% (the mark was 5%, the signed mean is +3.7% and the worst 13%), CCSD(T)'s by 5.4% and the ZBL formula's by 9.7%. In its changes between pairs, of a mean 0.61 Å, r²SCAN is off by 21% (the mark was a third), with the right sign in 219 of the 222 over 0.1 Å.", "doubts": ["All the methods lack spin–orbit coupling, which is strong in Pt. In rough tests of six pairs with W, Pt, Pb or Bi (smeared r²SCAN without spin, in the double-zeta basis), it raised the repulsion by 8 to 48% at 2 to 5 eV, and moved it by up to 5% near 35 eV, and by at most 0.6% over 200 eV. So the last few eV are probably too low, and the free atom's spin needn't be the real one's.", "Some of these results are doubtful; see the notes after them."], "free_atoms_in_r²SCAN": {"Sc": {"spin": 1, "highest_filled_level_eV": -3.69}, "Pt": {"spin": 2, "highest_filled_level_eV": -5.54}}, "energies_eV": [{"distance_Å": 0.3, "r²SCAN": 9250.0, "LDA": 9230.6, "PBE0": 9245.9, "ωB97M-V": 9250.7, "Hartree–Fock": 9257.7, "ZBL": 9989.3, "Kr–C": 9248.2, "Molière": 9867.4}, {"distance_Å": 0.35, "r²SCAN": 6199.3, "LDA": 6181.7, "PBE0": 6196.1, "ωB97M-V": 6199.9, "Hartree–Fock": 6208.2, "ZBL": 6690.0, "Kr–C": 6167.5, "Molière": 6890.1}, {"distance_Å": 0.4, "r²SCAN": 4256.2, "LDA": 4241.9, "PBE0": 4254.1, "ωB97M-V": 4257.1, "Hartree–Fock": 4264.8, "ZBL": 4637.4, "Kr–C": 4247.9, "Molière": 4960.1}, {"distance_Å": 0.45, "r²SCAN": 2993.4, "LDA": 2981.4, "PBE0": 2992.1, "ωB97M-V": 2994.6, "Hartree–Fock": 3000.9, "ZBL": 3304.4, "Kr–C": 3003.0, "Molière": 3648.9}, {"distance_Å": 0.5, "r²SCAN": 2161.7, "LDA": 2151.7, "PBE0": 2160.9, "ωB97M-V": 2163.2, "Hartree–Fock": 2168.3, "ZBL": 2407.9, "Kr–C": 2169.3, "Molière": 2727.4}, {"distance_Å": 0.6, "r²SCAN": 1200.6, "LDA": 1193.1, "PBE0": 1200.4, "ωB97M-V": 1202.3, "Hartree–Fock": 1207.2, "ZBL": 1347.3, "Kr–C": 1192.3, "Molière": 1576.1}, {"distance_Å": 0.7, "r²SCAN": 685.2, "LDA": 678.7, "PBE0": 684.9, "ωB97M-V": 686.3, "Hartree–Fock": 691.4, "ZBL": 794.5, "Kr–C": 690.9, "Molière": 939.6}, {"distance_Å": 0.8, "r²SCAN": 395.7, "LDA": 390.8, "PBE0": 395.7, "ωB97M-V": 396.8, "Hartree–Fock": 401.2, "ZBL": 487.1, "Kr–C": 416.2, "Molière": 572.5}, {"distance_Å": 0.9, "r²SCAN": 234.3, "LDA": 230.5, "PBE0": 234.5, "ωB97M-V": 235.5, "Hartree–Fock": 239.6, "ZBL": 308.0, "Kr–C": 257.9, "Molière": 354.4}, {"distance_Å": 1.0, "r²SCAN": 141.5, "LDA": 138.3, "PBE0": 141.8, "ωB97M-V": 142.7, "Hartree–Fock": 146.8, "MP2": 141.9, "CCSD(T)": 143.6, "ZBL": 199.7, "Kr–C": 163.2, "Molière": 222.2}, {"distance_Å": 1.1, "r²SCAN": 85.78, "LDA": 82.97, "PBE0": 86.23, "ωB97M-V": 87.1, "Hartree–Fock": 91.26, "MP2": 85.96, "CCSD(T)": 87.78, "ZBL": 132.4, "Kr–C": 105.0, "Molière": 140.7}, {"distance_Å": 1.2, "r²SCAN": 51.29, "LDA": 48.74, "PBE0": 51.83, "ωB97M-V": 52.67, "Hartree–Fock": 56.89, "MP2": 51.22, "CCSD(T)": 53.13, "ZBL": 89.49, "Kr–C": 68.33, "Molière": 89.85}, {"distance_Å": 1.3, "r²SCAN": 29.68, "LDA": 27.34, "PBE0": 30.31, "ωB97M-V": 31.13, "Hartree–Fock": 35.34, "MP2": 29.42, "CCSD(T)": 31.37, "ZBL": 61.58, "Kr–C": 44.9, "Molière": 57.78}, {"distance_Å": 1.4, "r²SCAN": 16.04, "LDA": 13.82, "PBE0": 16.71, "ωB97M-V": 17.54, "Hartree–Fock": 21.59, "MP2": 15.57, "CCSD(T)": 17.48, "ZBL": 43.07, "Kr–C": 29.73, "Molière": 37.37}, {"distance_Å": 1.5, "r²SCAN": 7.364, "LDA": 5.308, "PBE0": 8.113, "ωB97M-V": 8.94, "Hartree–Fock": 12.97, "MP2": 6.767, "CCSD(T)": 8.686, "ZBL": 30.57, "Kr–C": 19.81, "Molière": 24.3}, {"distance_Å": 1.6, "r²SCAN": 1.954, "LDA": 0.037, "PBE0": 2.763, "ωB97M-V": 3.59, "Hartree–Fock": 7.562, "MP2": 1.281, "CCSD(T)": 3.159, "ZBL": 22.0, "Kr–C": 13.27, "Molière": 15.87}, {"distance_Å": 1.8, "r²SCAN": -3.41, "LDA": -5.106, "PBE0": -2.549, "ωB97M-V": -1.727, "Hartree–Fock": 1.996, "MP2": -4.022, "CCSD(T)": -2.417, "ZBL": 11.8, "Kr–C": 6.027, "Molière": 6.846}, {"distance_Å": 2.0, "r²SCAN": -5.174, "LDA": -6.71, "PBE0": -4.311, "ωB97M-V": -3.508, "Hartree–Fock": -0.091, "MP2": -5.6, "CCSD(T)": -4.344, "ZBL": 6.583, "Kr–C": 2.774, "Molière": 2.99}], "closest_approach": {"about": "The turning point of a head-on collision with that energy in the centre-of-mass frame, by interpolating each method's energies.", "values": [{"energy_eV": 1, "distance_Å": {"r²SCAN": 1.624, "LDA": 1.577, "PBE0": 1.647, "ωB97M-V": 1.673, "Hartree–Fock": 1.856, "MP2": 1.607, "CCSD(T)": 1.657, "ZBL": 2.716, "Kr–C": 2.267, "Molière": 2.268}, "formulas'_errors_in_%_of_r²SCAN's_distance": {"ZBL": 67.2, "Kr–C": 39.6, "Molière": 39.6}, "of_the_methods_but_Hartree–Fock": {"spread_in_%_of_r²SCAN's_distance": 5.9, "against_ZBL": "all stop the atoms closer together"}}, {"energy_eV": 3, "distance_Å": {"r²SCAN": 1.576, "LDA": 1.538, "PBE0": 1.594, "ωB97M-V": 1.615, "Hartree–Fock": 1.752, "MP2": 1.562, "CCSD(T)": 1.604, "ZBL": 2.287, "Kr–C": 1.98, "Molière": 1.999}, "formulas'_errors_in_%_of_r²SCAN's_distance": {"ZBL": 45.1, "Kr–C": 25.6, "Molière": 26.8}, "of_the_methods_but_Hartree–Fock": {"spread_in_%_of_r²SCAN's_distance": 4.9, "against_ZBL": "all stop the atoms closer together"}}, {"energy_eV": 10, "distance_Å": {"r²SCAN": 1.464, "LDA": 1.439, "PBE0": 1.474, "ωB97M-V": 1.485, "Hartree–Fock": 1.55, "MP2": 1.458, "CCSD(T)": 1.482, "ZBL": 1.855, "Kr–C": 1.671, "Molière": 1.709}, "formulas'_errors_in_%_of_r²SCAN's_distance": {"ZBL": 26.7, "Kr–C": 14.1, "Molière": 16.7}, "of_the_methods_but_Hartree–Fock": {"spread_in_%_of_r²SCAN's_distance": 3.1, "against_ZBL": "all stop the atoms closer together"}}, {"energy_eV": 30, "distance_Å": {"r²SCAN": 1.298, "LDA": 1.285, "PBE0": 1.302, "ωB97M-V": 1.307, "Hartree–Fock": 1.334, "MP2": 1.297, "CCSD(T)": 1.308, "ZBL": 1.506, "Kr–C": 1.398, "Molière": 1.451}, "formulas'_errors_in_%_of_r²SCAN's_distance": {"ZBL": 16.0, "Kr–C": 7.7, "Molière": 11.8}, "of_the_methods_but_Hartree–Fock": {"spread_in_%_of_r²SCAN's_distance": 1.8, "against_ZBL": "all stop the atoms closer together"}}, {"energy_eV": 100, "distance_Å": {"r²SCAN": 1.069, "LDA": 1.064, "PBE0": 1.07, "ωB97M-V": 1.072, "Hartree–Fock": 1.081, "MP2": 1.07, "CCSD(T)": 1.074, "ZBL": 1.171, "Kr–C": 1.111, "Molière": 1.176}, "formulas'_errors_in_%_of_r²SCAN's_distance": {"ZBL": 9.5, "Kr–C": 3.9, "Molière": 10.0}, "of_the_methods_but_Hartree–Fock": {"spread_in_%_of_r²SCAN's_distance": 0.9, "against_ZBL": "all stop the atoms closer together"}}, {"energy_eV": 300, "distance_Å": {"r²SCAN": 0.852, "LDA": 0.85, "PBE0": 0.852, "ωB97M-V": 0.853, "Hartree–Fock": 0.856, "ZBL": 0.906, "Kr–C": 0.868, "Molière": 0.935}, "formulas'_errors_in_%_of_r²SCAN's_distance": {"ZBL": 6.3, "Kr–C": 1.8, "Molière": 9.8}, "of_the_methods_but_Hartree–Fock": {"spread_in_%_of_r²SCAN's_distance": 0.4, "against_ZBL": "all stop the atoms closer together"}}, {"energy_eV": 1000, "distance_Å": {"r²SCAN": 0.632, "LDA": 0.631, "PBE0": 0.632, "ωB97M-V": 0.632, "Hartree–Fock": 0.633, "ZBL": 0.655, "Kr–C": 0.631, "Molière": 0.688}, "formulas'_errors_in_%_of_r²SCAN's_distance": {"ZBL": 3.7, "Kr–C": -0.1, "Molière": 8.8}, "of_the_methods_but_Hartree–Fock": {"spread_in_%_of_r²SCAN's_distance": 0.2, "against_ZBL": "all stop the atoms closer together"}}, {"energy_eV": 3000, "distance_Å": {"r²SCAN": 0.4497, "LDA": 0.4491, "PBE0": 0.4496, "ωB97M-V": 0.4497, "Hartree–Fock": 0.45, "ZBL": 0.4649, "Kr–C": 0.4501, "Molière": 0.4834}, "formulas'_errors_in_%_of_r²SCAN's_distance": {"ZBL": 3.4, "Kr–C": 0.1, "Molière": 7.5}, "of_the_methods_but_Hartree–Fock": {"spread_in_%_of_r²SCAN's_distance": 0.1, "against_ZBL": "all stop the atoms closer together"}}]}, "momentum_transfer_cross_section": {"about": "The classical scattering integral of 1 − cos θ over the impact area, at that energy in the centre-of-mass frame, by our own quadrature. A calculated curve counts only where it's positive, so the pair's attraction is left out. The nuclear stopping is the energy that the moving atom loses to one at rest, integrated over the impact area, and so is that area times half its loss in a head-on collision. It's for the elements' mean masses, and leaves out electronic stopping.", "values": [{"energy_eV": 100, "area_Å²": {"r²SCAN": 4.11, "LDA": 4.06, "PBE0": 4.12, "ωB97M-V": 4.14, "Hartree–Fock": 4.21, "MP2": 4.12, "CCSD(T)": 4.15, "ZBL": 5.01, "Kr–C": 4.46, "Molière": 4.93}, "formulas'_errors_in_%_of_r²SCAN's_area": {"ZBL": 21.7, "Kr–C": 8.5, "Molière": 19.9}, "nuclear_stopping": {"Sc on Pt": {"energy_in_the_laboratory_eV": 123, "eV_Å²": {"r²SCAN": 154.0, "ZBL": 188.0}}, "Pt on Sc": {"energy_in_the_laboratory_eV": 534, "eV_Å²": {"r²SCAN": 669.0, "ZBL": 814.0}}}}, {"energy_eV": 300, "area_Å²": {"r²SCAN": 2.69, "LDA": 2.67, "PBE0": 2.69, "ωB97M-V": 2.69, "Hartree–Fock": 2.71, "ZBL": 3.07, "Kr–C": 2.81, "Molière": 3.21}, "formulas'_errors_in_%_of_r²SCAN's_area": {"ZBL": 14.1, "Kr–C": 4.4, "Molière": 19.6}, "nuclear_stopping": {"Sc on Pt": {"energy_in_the_laboratory_eV": 369, "eV_Å²": {"r²SCAN": 302.0, "ZBL": 345.0}}, "Pt on Sc": {"energy_in_the_laboratory_eV": 1602, "eV_Å²": {"r²SCAN": 1310.0, "ZBL": 1500.0}}}}, {"energy_eV": 1000, "area_Å²": {"r²SCAN": 1.53, "LDA": 1.53, "PBE0": 1.53, "ωB97M-V": 1.53, "Hartree–Fock": 1.54, "ZBL": 1.66, "Kr–C": 1.54, "Molière": 1.82}, "formulas'_errors_in_%_of_r²SCAN's_area": {"ZBL": 8.5, "Kr–C": 0.5, "Molière": 18.9}, "nuclear_stopping": {"Sc on Pt": {"energy_in_the_laboratory_eV": 1230, "eV_Å²": {"r²SCAN": 574.0, "ZBL": 623.0}}, "Pt on Sc": {"energy_in_the_laboratory_eV": 5339, "eV_Å²": {"r²SCAN": 2490.0, "ZBL": 2710.0}}}}, {"energy_eV": 3000, "area_Å²": {"r²SCAN": 0.819, "LDA": 0.816, "PBE0": 0.818, "ωB97M-V": 0.819, "Hartree–Fock": 0.82, "ZBL": 0.873, "Kr–C": 0.816, "Molière": 0.96}, "formulas'_errors_in_%_of_r²SCAN's_area": {"ZBL": 6.7, "Kr–C": -0.3, "Molière": 17.3}, "nuclear_stopping": {"Sc on Pt": {"energy_in_the_laboratory_eV": 3691, "eV_Å²": {"r²SCAN": 920.0, "ZBL": 981.0}}, "Pt on Sc": {"energy_in_the_laboratory_eV": 16018, "eV_Å²": {"r²SCAN": 3990.0, "ZBL": 4260.0}}}}]}, "electronic_states": {"about": "In r²SCAN. The screening is the energy as a share of the bare nuclei's repulsion. The spin is the excess of electrons with one spin over those with the other, or 2S. Where S² is well over S(S + 1), the determinant mixes several spin states, and its spin needn't be the true ground state's. Other methods' spins are given where their lowest configuration's differs. A dipole is positive if the second atom's end is. The next configuration's energy is over the lowest's, and is given only where one that was run lies within 1 eV. It has to differ in its numbers of σ, π, δ or φ electrons, or of doubly filled orbitals.", "values": [{"distance_Å": 0.3, "screening": 0.118, "electrons": "35 σ, 42 π, 18 δ, 4 φ", "spin": 5, "S²": 8.76, "highest_filled_level_eV": -4.54, "dipole_D": -0.05, "next_configuration_eV": 0.71, "starts_tried": 18}, {"distance_Å": 0.35, "screening": 0.092, "electrons": "35 σ, 40 π, 20 δ, 4 φ", "spin": 1, "S²": 0.76, "highest_filled_level_eV": -3.77, "dipole_D": 0.37, "next_configuration_eV": 0.02, "starts_tried": 19}, {"distance_Å": 0.4, "screening": 0.0722, "electrons": "36 σ, 40 π, 19 δ, 4 φ", "spin": 1, "S²": 0.75, "highest_filled_level_eV": -4.74, "dipole_D": 0.85, "starts_tried": 16}, {"distance_Å": 0.45, "screening": 0.0571, "electrons": "36 σ, 40 π, 19 δ, 4 φ", "spin": 1, "S²": 0.76, "highest_filled_level_eV": -1.83, "dipole_D": -2.31, "spin_in_other_methods": {"PBE0": 3, "ωB97M-V": 3, "Hartree–Fock": 3}, "next_configuration_eV": 0.0, "starts_tried": 17}, {"distance_Å": 0.5, "screening": 0.0458, "electrons": "36 σ, 41 π, 18 δ, 4 φ", "spin": 3, "S²": 3.76, "highest_filled_level_eV": -2.44, "dipole_D": -1.99, "next_configuration_eV": 0.21, "starts_tried": 23}, {"distance_Å": 0.6, "screening": 0.0305, "electrons": "36 σ, 42 π, 17 δ, 4 φ", "spin": 3, "S²": 3.76, "highest_filled_level_eV": -2.42, "dipole_D": -1.67, "next_configuration_eV": 0.13, "starts_tried": 19}, {"distance_Å": 0.7, "screening": 0.0203, "electrons": "38 σ, 41 π, 16 δ, 4 φ", "spin": 1, "S²": 0.77, "highest_filled_level_eV": -2.98, "dipole_D": -3.23, "starts_tried": 16}, {"distance_Å": 0.8, "screening": 0.0134, "electrons": "38 σ, 41 π, 16 δ, 4 φ", "spin": 1, "S²": 0.76, "highest_filled_level_eV": -2.77, "dipole_D": -2.65, "starts_tried": 12}, {"distance_Å": 0.9, "screening": 0.00894, "electrons": "38 σ, 41 π, 16 δ, 4 φ", "spin": 1, "S²": 0.76, "highest_filled_level_eV": -2.83, "dipole_D": -2.99, "starts_tried": 13}, {"distance_Å": 1.0, "screening": 0.006, "electrons": "38 σ, 41 π, 16 δ, 4 φ", "spin": 1, "S²": 0.76, "highest_filled_level_eV": -2.93, "dipole_D": -3.66, "next_configuration_eV": 1.0, "starts_tried": 13}, {"distance_Å": 1.1, "screening": 0.004, "electrons": "38 σ, 41 π, 16 δ, 4 φ", "spin": 1, "S²": 0.76, "highest_filled_level_eV": -2.96, "dipole_D": -4.31, "next_configuration_eV": 0.81, "starts_tried": 14}, {"distance_Å": 1.2, "screening": 0.00261, "electrons": "38 σ, 41 π, 16 δ, 4 φ", "spin": 1, "S²": 0.76, "highest_filled_level_eV": -2.93, "dipole_D": -4.75, "next_configuration_eV": 0.52, "starts_tried": 14}, {"distance_Å": 1.3, "screening": 0.00164, "electrons": "38 σ, 41 π, 16 δ, 4 φ", "spin": 1, "S²": 0.76, "highest_filled_level_eV": -2.85, "dipole_D": -4.91, "next_configuration_eV": 0.19, "starts_tried": 16}, {"distance_Å": 1.4, "screening": 0.000952, "electrons": "39 σ, 40 π, 16 δ, 4 φ", "spin": 1, "S²": 0.75, "highest_filled_level_eV": -3.06, "dipole_D": 0.01, "next_configuration_eV": 0.13, "starts_tried": 16}, {"distance_Å": 1.5, "screening": 0.000468, "electrons": "39 σ, 40 π, 16 δ, 4 φ", "spin": 1, "S²": 0.75, "highest_filled_level_eV": -3.16, "dipole_D": -0.31, "next_configuration_eV": 0.43, "starts_tried": 12}, {"distance_Å": 1.6, "screening": 0.000133, "electrons": "39 σ, 40 π, 16 δ, 4 φ", "spin": 1, "S²": 0.75, "highest_filled_level_eV": -3.27, "dipole_D": -0.57, "next_configuration_eV": 0.71, "starts_tried": 12}, {"distance_Å": 1.8, "screening": -0.00026, "electrons": "39 σ, 40 π, 16 δ, 4 φ", "spin": 1, "S²": 0.75, "highest_filled_level_eV": -3.49, "dipole_D": -1.08, "starts_tried": 9}, {"distance_Å": 2.0, "screening": -0.000439, "electrons": "39 σ, 40 π, 16 δ, 4 φ", "spin": 1, "S²": 0.76, "highest_filled_level_eV": -3.73, "dipole_D": -1.75, "next_configuration_eV": 0.92, "starts_tried": 13}]}, "convergence_with_the_basis": [{"distance_Å": 0.45, "r²SCAN_eV": {"double_zeta": 3027.6, "triple_zeta": 2993.4, "quadruple_zeta": 2990.3}, "triple_over_quadruple_in_%": 0.1}, {"distance_Å": 0.9, "r²SCAN_eV": {"double_zeta": 241.4, "triple_zeta": 234.3, "quadruple_zeta": 233.1}, "triple_over_quadruple_in_%": 0.5}, {"distance_Å": 1.3, "r²SCAN_eV": {"double_zeta": 31.59, "triple_zeta": 29.68, "quadruple_zeta": 29.45}, "triple_over_quadruple_in_%": 0.8}, {"distance_Å": 1.6, "r²SCAN_eV": {"double_zeta": 2.38, "triple_zeta": 1.954, "quadruple_zeta": 1.906}, "triple_over_quadruple_in_%": 2.5}], "against_VASP": {"about": "How close VASP's PAW files can come. These are other runs than those above: r²SCAN without spin and with Fermi smearing of 0.3 eV, for the pair and its atoms, so that both codes treat spin and occupations alike. The values are free energies. VASP had its PBE-made files, a cubic box of 11 Å and the stated cutoff. Its error is against PySCF with all electrons, and includes those of its frozen cores, its overlapping spheres, its cutoff and its box, and that of PySCF's basis. The box's reached 3.5% in tests with Cs, at 3 eV. VASP's error is given as a percentage only where the all-electron repulsion is over 3 eV. A null is a run that didn't converge or finish, as VASP's may not where its spheres overlap far.", "values": [{"distance_Å": 1.0, "all_electrons_eV": 141.5, "VASP_eV": {"Sc and Pt at 400 eV": 26.02, "Sc_sv and Pt_pv at 400 eV": 189.9, "Sc_sv_GW and Pt_sv_GW at 900 eV": 162.0}, "error_in_%": {"Sc and Pt at 400 eV": -81.6, "Sc_sv and Pt_pv at 400 eV": 34.2, "Sc_sv_GW and Pt_sv_GW at 900 eV": 14.4}}, {"distance_Å": 1.1, "all_electrons_eV": 85.81, "VASP_eV": {"Sc and Pt at 400 eV": 15.77, "Sc_sv and Pt_pv at 400 eV": 116.1, "Sc_sv_GW and Pt_sv_GW at 900 eV": 98.54}, "error_in_%": {"Sc and Pt at 400 eV": -81.6, "Sc_sv and Pt_pv at 400 eV": 35.3, "Sc_sv_GW and Pt_sv_GW at 900 eV": 14.8}}, {"distance_Å": 1.2, "all_electrons_eV": 51.29, "VASP_eV": {"Sc and Pt at 400 eV": 9.203, "Sc_sv and Pt_pv at 400 eV": 68.88, "Sc_sv_GW and Pt_sv_GW at 900 eV": 58.15}, "error_in_%": {"Sc and Pt at 400 eV": -82.1, "Sc_sv and Pt_pv at 400 eV": 34.3, "Sc_sv_GW and Pt_sv_GW at 900 eV": 13.4}}, {"distance_Å": 1.3, "all_electrons_eV": 29.61, "VASP_eV": {"Sc and Pt at 400 eV": 5.102, "Sc_sv and Pt_pv at 400 eV": 39.11, "Sc_sv_GW and Pt_sv_GW at 900 eV": 32.73}, "error_in_%": {"Sc and Pt at 400 eV": -82.8, "Sc_sv and Pt_pv at 400 eV": 32.1, "Sc_sv_GW and Pt_sv_GW at 900 eV": 10.5}}, {"distance_Å": 1.4, "all_electrons_eV": 15.97, "VASP_eV": {"Sc and Pt at 400 eV": 2.348, "Sc_sv and Pt_pv at 400 eV": 20.97, "Sc_sv_GW and Pt_sv_GW at 900 eV": 17.11}, "error_in_%": {"Sc and Pt at 400 eV": -85.3, "Sc_sv and Pt_pv at 400 eV": 31.3, "Sc_sv_GW and Pt_sv_GW at 900 eV": 7.2}}, {"distance_Å": 1.5, "all_electrons_eV": 7.414, "VASP_eV": {"Sc and Pt at 400 eV": 0.191, "Sc_sv and Pt_pv at 400 eV": 10.14, "Sc_sv_GW and Pt_sv_GW at 900 eV": 7.747}, "error_in_%": {"Sc and Pt at 400 eV": -97.4, "Sc_sv and Pt_pv at 400 eV": 36.8, "Sc_sv_GW and Pt_sv_GW at 900 eV": 4.5}}, {"distance_Å": 1.6, "all_electrons_eV": 2.072, "VASP_eV": {"Sc and Pt at 400 eV": -1.536, "Sc_sv and Pt_pv at 400 eV": 3.621, "Sc_sv_GW and Pt_sv_GW at 900 eV": 2.151}}, {"distance_Å": 1.8, "all_electrons_eV": -3.248, "VASP_eV": {"Sc and Pt at 400 eV": -4.222, "Sc_sv and Pt_pv at 400 eV": -2.754, "Sc_sv_GW and Pt_sv_GW at 900 eV": -3.245}}, {"distance_Å": 2.0, "all_electrons_eV": -5.026, "VASP_eV": {"Sc and Pt at 400 eV": -5.411, "Sc_sv and Pt_pv at 400 eV": -4.865, "Sc_sv_GW and Pt_sv_GW at 900 eV": -5.021}}, {"distance_Å": 2.2, "all_electrons_eV": -5.255, "VASP_eV": {"Sc and Pt at 400 eV": -5.433, "Sc_sv and Pt_pv at 400 eV": -5.187, "Sc_sv_GW and Pt_sv_GW at 900 eV": -5.24}}]}, "notes_on_the_results": {"doubts": ["At 1.4, 1.5, 1.6, 1.8 Å MP2 is over 1.5 eV and over 10% from CCSD(T), so its second order isn't enough there."]}, "run_times": ["a free atom's levels in PySCF, in r²SCAN and then Hartree–Fock, to choose its frozen core, 2 runs (1 atoms): 10 to 15 s each on 16 vCPUs (AMD EPYC).", "all-electron runs of a free atom in PySCF: a search of its configurations in r²SCAN, and then LDA, PBE0, ωB97M-V, Hartree–Fock, MP2 and CCSD(T), 2 runs (1 atoms): 60 to 421 s each on 16 vCPUs (AMD EPYC).", "all-electron runs of the pair at each distance in PySCF: a search of its configurations in r²SCAN, and then LDA, PBE0, ωB97M-V, Hartree–Fock, MP2 and CCSD(T) (2 atoms): 8,826 s on 32 vCPUs (AMD EPYC).", "a search of the pair's configurations, in all-electron Hartree–Fock in PySCF (2 atoms): 3,152 s on 16 vCPUs (Intel Xeon).", "all-electron runs of a free atom in PySCF, from each high-spin filling of its s and d orbitals: r²SCAN, LDA, PBE0, ωB97M-V, Hartree–Fock, MP2 and CCSD(T), 2 runs (1 atoms): 57 to 360 s each on 16 vCPUs (AMD EPYC).", "all-electron r²SCAN single points without spin in PySCF, of the pair and its atoms (2 atoms): 301 s on 16 vCPUs (AMD EPYC)."]}